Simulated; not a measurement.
{"formula": "MnFe2AuN", "space_group": "P4/mmm", "property": "surface energy and work function", "of": {"face": "(1 0 1)", "terminations": ["MnFe, with FeAuN at 1.40 Å beneath it as cut", "FeAuN, with MnFe at 1.40 Å beneath it as cut"]}, "method": {"name": "r²SCAN on a slab", "program": "dft", "known_error": "In our r²SCAN tests on four faces of Fe and Ni, work functions were 0.25 to 1.0 eV too low, and Fe's mean surface energy matched measurement; other magnets' are untested."}, "notes": ["The slab was started in the crystal's magnetic order, and no other was tried at the face.", "The surface stress is rough: in our test on one face of a metal, it went from 0.8 to 1.9 N/m with the mesh and the thickness.", "The moments are sizes, for each element's outermost atoms, however deep those lie. Each is within a sphere whose radius is about 0.4 of its atom's shortest bond, so a change in that bond at the face changes the value by that alone.", "The cut breaks 18.5 Fe–Au (2.80 Å), 18.5 Mn–Fe (2.80 Å), 9.3 Fe–Fe (2.72 Å), 9.3 Mn–Au (2.72 Å), 4.6 Fe–N (1.93 Å) and 4.6 Mn–N (2.04 Å) bonds per nm², for the two new faces together.", "The slab's two sides differ, so its energy and stress are their means, and any pair of numbers is in the order of the terminations.", "The slab is bare and stoichiometric. A learned potential (PET-OMat) chose its cut and starting positions, from which r²SCAN relaxed it, with its middle held. A reconstruction may have been missed, and no other thickness was tried.", "The values leave out spin–orbit coupling.", "The remaining notes are on the crystal's structure and ground state.", "r²SCAN can give a metal moments that are too large, or that the real one lacks, and can choose the wrong order."], "values": {"mean_surface_energy_J_per_m2": 1.93, "work_function_eV": [3.83, 4.3], "mean_tensile_surface_stress_averaged_over_directions_N_per_m": 0.6, "outer_atoms_move_out_from_slab_middle_A": [{"Mn": 0.04, "Fe": -0.21}, {"Fe": -0.02, "N": -0.04, "Au": -0.14}], "moment_within_spheres_of_topmost_atoms_μB": [{"Mn": 3.76, "Fe": 2.75}, {"Mn": 3.13, "Fe": 2.78}], "their_moment_within_spheres_in_the_crystal_μB": [{"Mn": 3.26, "Fe": 2.57}, {"Mn": 3.26, "Fe": 2.57}]}, "structure": {"cell": {"a": 3.85, "c": 4.076}, "sites": [["Mn", "1a", 0, 0, 0], ["Fe", "2e", 0, 0.5, 0.5], ["Au", "1c", 0.5, 0.5, 0], ["N", "1b", 0, 0, 0.5]], "relaxed_in": "r²SCAN", "starting_structure": "a calculated one from the Open Quantum Materials Database", "slab": {"atoms": 20, "thickness_A": 11.2, "surface_cell": {"a": 3.85, "b": 5.61, "gamma": 90.0}}}, "ground_state": {"method": "r²SCAN", "program": "dft", "energy_above_hull_meV_per_atom": 34, "magnetic_order": "ferromagnetic"}, "notes_on_the_results": {"notes": ["Another cut of this face gives 1.94 J/m², as the mean of its two sides.", "Another cut of this face gives 1.97 J/m²."]}, "run_times": {"this_property": ["The learned potential PET-OMat, first guess at the structure, which DFT may not use (5 atoms): 9 s on 4 vCPUs (AMD EPYC).", "The learned potential PET-OMat, screening and relaxations of candidate slabs, 3 runs (at most 96 atoms): from 20 s (1 face) to 1.7 min (12 faces) on 16 vCPUs, summing to 2.8 min.", "r²SCAN relaxation in a fixed cell, 5 runs (spin-polarised, cell with vacuum): from 29 s (15 atoms, 90 k-points, 5 steps) to 4.3 min (40 atoms, 35 k-points, 12 steps) on 16 vCPUs (AMD EPYC), summing to 10 min.", "r²SCAN single point, 10 runs (spin-polarised): from 14 s (5 atoms, 3,600 k-points) to 6.5 min (40 atoms, 75 k-points, cell with vacuum) on 16 vCPUs, summing to 14 min.", "Together these used 7.1 vCPU-hours.", "These runs were for 5 cuts of its faces together."]}}